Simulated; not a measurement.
{"formula": "SrCaRh", "space_group": "Pmma", "property": "orbital make-up of the electronic states", "method": {"name": "r²SCAN, with Löwdin's projections of the states", "program": "our DFT code", "known_error": "In our tests on 61 crystals, our DFT code and VASP agreed within 0.05 eV on a centre and 1 point on a share nine times in ten, but another choice of orbitals often changes a share by 10 to 60% of itself, and typically moves a centre by 0.1 eV, or by 0.3 for an early metal's d and 0.7 for a metal's p."}, "notes": ["Our DFT code projects the states on free atoms' orbitals, made orthogonal by Löwdin's method, and our own script averages over energy, so counts and shares are approximate.", "A shell's centre is the mean energy of the middle 80% of its filled states, over all its element's atoms, and its marks are the means around their 10% and 90% points. Its count includes its share of the bonds, so a formally empty shell has one too.", "Energies are from the Fermi level, and states are counted down to −12 eV. A shell may have gaps between its marks, so its centre is a mean and needn't be a level. Weight in a distant band can pull a mark far out, and the centre too.", "Densities of states are of both spins, and are converged to about 5%, except beside narrow peaks and in dips. Those at the Fermi level are averaged over about 0.1 eV, so beside a steep edge they take in its tail.", "The rest of the states lies in shells that aren't named, such as most elements' outer s, or in no orbital, as between the atoms. Most metals' empty p shells aren't projected on, so their neighbours' counts and shares take in part of that weight.", "The empty d shells of Sr and Ca are projected on for the shares, and not for the counts.", "The d shells of Sr and Ca are wide enough to take in part of the neighbours' states, so their weight at the Fermi level can be too high."], "values": {"filled_shells": {"Rh 4d": {"electrons_per_atom": 9.0, "centre_eV": -1.54, "lower_mark_eV": -2.2, "upper_mark_eV": -0.8}}, "states_at_the_fermi_level_per_eV_per_atom": 0.49, "mean_states_per_eV_per_atom_in_ranges_from_the_fermi_level": {"−1.5 to 0 eV": 1.31, "−0.3 to 0 eV": 0.48, "0 to 0.3 eV": 0.43, "0 to 1.5 eV": 0.62}, "shares_at_the_fermi_level_percent": {"Sr 4d": 27, "Rh 4d": 26, "Ca 3d": 20, "the rest": 28}, "states_at_the_fermi_level_per_eV_per_atom_of_its_element": {"Sr 4d": 0.39, "Ca 3d": 0.29, "Rh 4d": 0.38}}, "structure": {"cell": {"a": 14.14, "b": 4.438, "c": 8.197}, "sites": [["Sr", "2e", 0.25, 0, 0.1378], ["Sr", "4i", 0.0438, 0, 0.7986], ["Ca", "2f", 0.25, 0.5, 0.799], ["Ca", "4j", 0.1302, 0.5, 0.4196], ["Rh", "2e", 0.25, 0, 0.5532], ["Rh", "4j", 0.0904, 0.5, 0.0527]], "relaxed_in": "r²SCAN", "starting_structure": "a calculated one from the Alexandria database"}, "ground_state": {"method": "r²SCAN", "program": "our DFT code", "energy_above_hull_meV_per_atom": 48, "magnetic_order": "none"}, "notes_on_the_results": {"notes": ["Within 1.5 eV of the Fermi level the density of states, per eV and atom and averaged over about 0.1 eV, is highest (3.44) at the lower end of that range. Within 1.5 eV of the Fermi level it is lowest (0.37) at +0.25 eV."]}, "run_times": {"this_property": ["Our DFT code, r²SCAN single point with density of states, 2 runs (18 atoms, 120 k-points, 600-point k-mesh for the density of states): 63 to 75 s each on 16 vCPUs (AMD EPYC).", "Of these, the runs added for the analysis of the shells (methods run: r²SCAN) used 17 vCPU-minutes.", "Of these, the runs added for the analysis of the Fermi level (methods run: r²SCAN) used 20 vCPU-minutes.", "A calculation may also rest on runs that weren't added for it."]}}